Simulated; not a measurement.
{"formula": "Mg3ZnO4", "space_group": "Pmmm", "property": "point defect", "of": {"defect": "Mg vacancy", "site": ["Mg", "1a", 0, 0, 0]}, "method": {"name": "r²SCAN supercell at one k-point, searched from several starting structures in PBEsol, corrected for its size, and set against HSE06's band edges", "program": "VASP 6.6.1, with our DFT code for the band edges and the permittivity, and pydefect 0.10.1 for the correction", "known_error": "This sort of defect wasn't checked systematically, but donors' levels deeper than 0.1 eV were 0.4 eV from measured ones on average, and anion vacancies' 0.6 eV, and localised holes were up to 0.8 eV too deep; formation energies were 0.5 eV off for Schottky and Frenkel pairs, nearly all in halides, and a like calculation of neutral oxygen vacancies was 0.8 eV off."}, "notes": ["At a charge of 0 or above, the vacancy's holes can bond the anions around it in many ways. So further starting structures brought those anions together, or moved one towards the empty site. The most promising new structures, if any, were also relaxed in r²SCAN, and count where it finds them clearly lower. A still lower one isn't ruled out.", "The remaining notes are on the crystal's structure and ground state.", "The gap in r²SCAN is typically 20 to 30% too narrow, by our tests."], "caution": "Some of these results are doubtful; see the notes after them.", "structure": {"cell": {"a": 2.988, "b": 4.219, "c": 5.968}, "sites": [["Mg", "1a", 0, 0, 0], ["Mg", "2t", 0.5, 0.5, 0.2501], ["Zn", "1c", 0, 0, 0.5], ["O", "1e", 0, 0.5, 0], ["O", "1g", 0, 0.5, 0.5], ["O", "2s", 0.5, 0, 0.2447]], "relaxed_in": "r²SCAN", "starting_structure": "a calculated one from the Alexandria database"}, "values": {"host_band_gap_eV": 4.88, "stable_charges": [0, -1, -2], "further_charges_may_be_stable": true, "transition_levels": [{"charges": "0/-1", "above_valence_band_eV": null, "below_conduction_band_eV": null}, {"charges": "-1/-2", "above_valence_band_eV": 1.02, "below_conduction_band_eV": 3.86, "kind": "hole localised at the defect"}], "formation_energy_with_fermi_level_at_valence_band_top_eV": {"+2": 4.28, "0": null, "-1": 4.51, "-2": 5.53}, "formation_energy_with_fermi_level_in_mid_gap_eV": 0.65, "growth_for_these_energies": {"favours_the_defect": "most", "chemical_potentials_from_elements_at_0_K_eV": {"Mg": -4.85}, "in_equilibrium_with": ["the phases into which the crystal would decompose, in its place", "O₂ gas at 1000 K and 1 bar", "solid MgO from the Materials Project"]}, "opposite_growth": {"chemical_potentials_from_elements_at_0_K_eV": {"Mg": -2.67}, "in_equilibrium_with": ["the phases into which the crystal would decompose, in its place", "elemental Zn", "solid MgO from the Materials Project", "solid ZnO from the Materials Project"], "adds_to_formation_energy_eV": 2.17}, "unpaired_electrons": {"-1": 1, "-2": 0}, "capture_of_a_carrier": {"charge_before": -1, "captures": "electron", "zero_phonon_line_eV": 3.86, "relaxation_energy_eV": 1.08, "mean_phonon_energy_meV": 64, "huang_rhys_factor": 16.9, "classical_barrier_to_nonradiative_capture_eV": 1.79, "emission_peak_if_radiative_eV": 2.78, "emission_width_at_300_K_eV": 0.67}}, "ground_state": {"method": "r²SCAN", "program": "our DFT code", "energy_above_hull_meV_per_atom": 23, "magnetic_order": "none"}, "notes_on_the_results": {"notes": ["Charges from +2 to −2 were calculated, in a supercell of 96 atoms whose images lie 10.3 Å apart. There, at one mean-value k-point, away from Γ, VASP relaxed 29 defect structures with PBEsol, and then, with r²SCAN, the best at each charge that the defect held. A relaxation stops, often at its first step in the second functional, once it is predicted to gain under 4 meV more in the first or 8 meV in the second, and that gain is counted. One that runs out of steps may have up to 50 meV left. The size correction (after Kumagai and Oba) uses a static permittivity of 11.9 to 13.0 by axis. Of two sites it is on the one that is lowest at a charge of −2, by 0.10 eV in PBEsol. Its other charges were started only there, and on another site its levels may differ.", "Aligned by the mean electrostatic potential, HSE06's valence-band top lies 0.97 eV below r²SCAN's, and its conduction-band bottom 0.17 eV above r²SCAN's, whose gap is 3.74 eV with the supercell's settings. Unless it is said below, a deep level stays put while those edges move, so its depth changes by that edge's shift.", "The level (0/−1) isn't given: a further hole may well be held like the one before it, but this method can't show how deeply. At the level (−1/−2) the hole is localised on a single O (one with 5 Mg neighbours). Its energy is taken from the orbital that it empties, in the distorted cell with that orbital filled, since r²SCAN would spread it out, and moves with the valence-band top from r²SCAN to HSE06.", "At a charge of −2, its 6 nearest O (at first 2.10 Å away) move about 0.15 Å outwards. At a charge of +2, one O atom nearby moves 1.7 Å, into the empty site, and then has 2 O at 1.51 Å. At a charge of −1 the defect has the localised hole. 66% of its orbital is on one O. The O's 5 bonds to Mg, of 2.00 to 2.05 Å, lengthen by between 0.08 and 0.17 Å.", "At a charge of 0 it or the atoms near it can rearrange, but the best such structure that was found misses being stable by 0.53 eV where it comes nearest: its 6 nearest O (at first 2.10 Å away) move by up to 0.2 Å outwards and 0.5 Å inwards, and two O have formed a bond of 1.58 Å.", "These energies put the crystal 23 meV per atom above its competing phases of other formulas, which is within the functional's error, so it is taken as level with them, which narrows the chemical potentials' range or fixes them.", "At a charge of −1 the defect can capture an electron from the conduction-band bottom, which frees 3.86 eV. The atoms then move, by 1.2 amu^½ Å in mass-weighted distance, and give 1.08 eV to phonons, so the emission peaks at 2.78 eV. Of that relaxation, 0.48 eV is the correction for the cell's size, mostly for the ions' polarisation beyond it. The motion and its forces are only those within the cell. By the forces that set off that motion, the phonons' mean energy is 64 meV, and so the Huang–Rhys factor is 17. That makes the band 0.62 eV wide at half its height in the cold, and 0.67 eV at 300 K. The two states' parabolas cross 1.8 eV up, which is the classical barrier to capture without light. Any error in HSE06's gap passes into these energies. Stiff modes rule the phonons' mean energy, so the Huang–Rhys factor is a lower bound. In our tests in GaN, this method's emission peaks were 0.15 to 0.9 eV too low.", "These further numbers aren't settled. By r²SCAN's own states, at +2, 0 and −2, without the trapped one, (+2/−2) lies 0.31 eV above the valence-band top.", "By this method a hole also traps itself in the perfect crystal, by 0.35 eV, so no more than the rest of its depth binds it to the defect. Whether a charge more positive than 0 is stable isn't known, since that turns on an energy that this method can't give.", "These numbers aren't settled, and are only for information. With the Fermi level at the valence-band top, the formation energy came out at 4.38 eV or less at a charge of 0. A bound isn't a run's energy, but that of the next charge with a weakly bound carrier added.", "O₂ is taken as no richer than at 1000 K and 1 bar, and all else is at 0 K. With the Fermi level less than 2.12 eV below the conduction-band bottom its energy is below zero, so it would form until it had pushed the Fermi level back.", "Only the nearest neighbours are listed, so longer bonds may be left out. HSE06 often makes so wide a gap too narrow, by a few tenths of an eV or, in the widest, by over 2 eV, so levels may lie further from one edge or both than is given, and one just inside the true gap may be missed. The edges' error also passes into the formation energies of charged states, and of those with a shallow or localised carrier.", "Another form of this crystal is 1 meV per atom lower, so this one may be unstable to a distortion that this supercell can't hold."]}, "run_times": {"this_property": ["Our DFT code, r²SCAN single point (8 atoms, 120 k-points): 6 s on 4 vCPUs (AMD EPYC).", "Our DFT code, HSE06 single point with band energies (8 atoms, 108 k-points, bands at 4 k-points): 30 s on 16 vCPUs (AMD EPYC).", "Our DFT code, r²SCAN single point with band energies (8 atoms, 256 k-points, bands at 4 k-points): 6 s on 4 vCPUs (AMD EPYC).", "Our DFT code, r²SCAN DFPT Γ-point phonons, permittivity and Born charges with their ground state (8 atoms, 120 k-points, further k-points of its own for the field's response): 13 s on 16 vCPUs (AMD EPYC).", "pydefect, finite-size charge corrections, 26 runs: 2 to 3 s each on 4 vCPUs, summing to 59 s.", "Its runs, timed or not, include those on the perfect crystal, and any on an element, but not those behind its hull of competing phases."]}}